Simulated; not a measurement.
{"formula": "Sr6YRh(BO3)6", "space_group": "R-3", "property": "dielectric response", "method": {"name": "r²SCAN perturbation theory, at 0 K", "program": "dft", "known_error": "In our tests against measurements, in r²SCAN, electronic permittivities under 5, in transition metals' compounds, were typically 10% off (4 crystals), and static ones under 20 were 4% off (85, mostly measured at room temperature)."}, "notes": ["The indices and the reflectance, at normal incidence, hold well below the gap and above the vibrations, and the polarisability is by Clausius and Mossotti's relation. A single permittivity is a mean over directions, and the single index and the reflectance follow from the mean electronic permittivity. The principal indices are listed lowest first, and the birefringence is their spread.", "Tensors have x along a and y in the plane of a and b, and a Born tensor is that of the atom at its site's listed position, with a row for each direction of the field. An element's sites are numbered in the structure's order.", "The listed frequencies are harmonic, at Γ and transverse, with each degenerate set given once. Stability away from Γ wasn't calculated.", "The remaining notes are on the crystal's structure and ground state.", "In our tests on compounds of Rh, Ir, Pd, Pt or Au with oxygen or a halogen, the gap in r²SCAN was typically 30 to 50% narrower than HSE06's, which may itself be too wide."], "values": {"static_permittivity": 10.2, "electronic_permittivity": 3.32, "ionic_permittivity": 6.93, "refractive_index": 1.82, "principal_refractive_indices": [1.805, 1.805, 1.854], "birefringence": 0.049, "reflectance_below_the_gap": 0.085, "electronic_polarisability_Å3_per_formula_unit": 41.0, "static_permittivity_tensor": [[10.3, 0, 0], [0, 10.3, 0], [0, 0, 10.1]], "electronic_permittivity_tensor": [[3.26, 0, 0], [0, 3.26, 0], [0, 0, 3.44]], "born_charges_e": [{"site": "Sr", "mean": 2.54, "tensor": [[2.63, 0.33, -0.02], [0.3, 2.63, 0], [0.06, -0.24, 2.36]]}, {"site": "Y", "mean": 3.75, "tensor": [[3.34, -0.17, 0], [0.17, 3.34, 0], [0, 0, 4.57]]}, {"site": "Rh", "mean": 2.33, "tensor": [[2.24, -0.21, 0], [0.21, 2.24, 0], [0, 0, 2.51]]}, {"site": "B", "mean": 2.12, "tensor": [[2.05, -0.74, 0], [-0.81, 1.29, -0.91], [-0.42, -0.3, 3.0]]}, {"site": "O1", "mean": -1.97, "tensor": [[-2.08, 0.42, -0.3], [0.68, -1.97, 0.51], [-0.33, 0.3, -1.84]]}, {"site": "O2", "mean": -1.95, "tensor": [[-1.95, -0.01, -0.29], [-0.11, -1.73, -0.09], [-0.52, -0.1, -2.17]]}, {"site": "O3", "mean": -1.75, "tensor": [[-1.19, 0.21, -0.27], [0.03, -1.54, 0.87], [-0.01, 0.63, -2.53]]}], "infrared_active_frequencies_cm-1": [99, 102, 123, 125, 145, 159, 163, 181, 197, 210, 224, 237, 253, 289, 297, 304, 328, 333, 368, 392, 593, 593, 612, 630, 742, 747, 930, 933, 1188, 1213, 1293, 1317], "permittivity_that_each_adds": [0.73, 0.03, 0.56, 0.1, 0.84, 0.13, 0.19, 0.19, 1.8, 0.18, 0.01, 0.09, 0.25, 0.13, 0.46, 0.06, 0.1, 0.21, 0.14, 0.13, 0.01, 0.0, 0.0, 0.01, 0.09, 0.01, 0.0, 0.0, 0.26, 0.04, 0.17, 0.0], "other_optical_frequencies_cm-1": [98, 101, 108, 133, 143, 155, 170, 195, 209, 220, 237, 244, 271, 276, 327, 343, 346, 426, 584, 592, 609, 616, 756, 762, 933, 936, 1214, 1297, 1302, 1308], "highest_polar_longitudinal_frequency_cm-1": 1349}, "structure": {"cell": {"a": 12.231, "c": 9.116}, "sites": [["Sr", "18f", 0.0427, 0.4708, 0.3034], ["Y", "3a", 0, 0, 0], ["Rh", "3b", 0, 0, 0.5], ["B", "18f", 0.0562, 0.1928, 0.2408], ["O", "18f", 0.0071, 0.2631, 0.1873], ["O", "18f", 0.0322, 0.8726, 0.1534], ["O", "18f", 0.0419, 0.1631, 0.3895]], "relaxed_in": "r²SCAN", "starting_structure": "a calculated one from the Materials Cloud three-dimensional crystals database, as copied in the data set Massive Atomic Diversity"}, "ground_state": {"method": "r²SCAN", "program": "dft", "energy_above_hull_meV_per_atom": 0, "magnetic_order": "none"}, "notes_on_the_results": {"notes": ["Of the 6.93 that the ions add to the mean permittivity, 1.80 comes from the vibration at 197 cm⁻¹ (kinetic energy 51% Sr and 41% O), 0.84 from that at 145 cm⁻¹ (27% O, 26% Sr, 25% Rh and 20% Y) and 0.73 from that at 99 cm⁻¹ (66% Sr, 15% Y and 13% O). The polar vibrations' mean frequency, weighted by what each adds and taken over inverse squares, is 167 cm⁻¹.", "The lowest optical vibration's kinetic energy is 92% Sr, and the highest one's 73% B and 27% O.", "The structure's symmetry forbids piezoelectricity."]}, "run_times": {"this_property": ["r²SCAN DFPT Γ-point phonons, permittivity and Born charges with their ground state (32 atoms, 54 k-points, further k-points of its own for the field's response): 95 s on 16 vCPUs (AMD EPYC)."]}}